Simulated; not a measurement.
{"formula": "Ba2Cu3O5", "space_group": "Cmmm", "property": "lattice thermal conductivity", "of": {"temperature_K": 600}, "method": {"name": "the phonons' Boltzmann equation with three-phonon, four-phonon and isotope scattering but none by spins, and wave-like tunnelling between branches, on forces from r²SCAN", "program": "The DFT code, phono3py 4.13 and FourPhonon 1.3, with our own scripts for the force constants", "known_error": "In our test of r²SCAN near 300 K on 7 crystals with such strongly damped phonons, it was typically a factor of 1.4 from the measured value, and mostly too low. None of those was a metal or a magnet, or held hydrogen."}, "notes": ["The crystal is taken as perfectly ordered, and any mixing of its elements on one kind of site, as in a solid solution, would usually lower the conductivity, and greatly if their masses differ widely.", "The conductivity is a mean over directions, for the perfect lattice as it is at 0 K, whether or not that survives to this temperature.", "The force constants were fitted to the forces in 64 randomly displaced supercells, with Born charges found by perturbation theory with PBEsol+U, on the crystal as relaxed in that, with a U of 7 eV on Cu.", "The strongest bonds set the cubic forces' share, which says little of a loosely held atom.", "The carriers' medians are weighted by the heat that each mode carries, and that of the free path needn't be the product of the other two. These medians follow whichever modes still carry the heat, so more scattering can raise them.", "The carriers' speed along a direction is only its part that way, and the figures that name no direction are of the mean.", "Branches are counted from the lowest at each wavevector.", "The phonons' mesh has 1,014 wavevectors, and a listed mode's share of the heat is that of all its equivalent wavevectors together. The modes nearest Γ also stand for the longer waves that the mesh misses, so their shares, and those of the lowest frequencies, depend on the mesh.", "Tunnelling between branches is in the conductivity, and is left out of the shares of the heat and of the medians.", "The grains' walls are taken to scatter every phonon. The values by axis within one grain have the bulk crystal's tunnelling.", "An element's sites are numbered in the order in which the structure lists them.", "The heat capacity and the diffusivity too are the vibrations' alone.", "Wavevectors q are in the reciprocal axes of the conventional cell. After ≡ comes the shortest equivalent one.", "The remaining notes are on the crystal's structure and ground state.", "r²SCAN can choose the wrong magnetic order, or give one to a crystal that really has none."], "caution": "Some of these results are doubtful; see the notes after them.", "values": {"conductivity_W_per_m_K": 2.5, "conductivity_by_axis_W_per_m_K": {"a": 3.5, "b": 2.6, "c": 1.5}, "isotopically_pure_conductivity_W_per_m_K": 2.5, "conductivity_in_100_nm_grains_W_per_m_K": 2.0, "conductivity_by_axis_within_one_100_nm_grain_W_per_m_K": {"a": 2.9, "b": 2.0, "c": 1.3}, "frequency_below_which_heat_is_carried_in_100_nm_grains_cm-1": {"50%": 80, "90%": 259}, "percent_of_heat_by_the_lowest_three_branches_in_100_nm_grains": 50, "lattice_thermal_diffusivity_mm2_per_s": 0.95, "isochoric_heat_capacity_MJ_per_m3_K": 2.66, "heat_carriers": {"median_free_path_nm": 9.8, "median_speed_km_per_s": 2.8, "median_lifetime_ps": 3.3, "percent_of_heat_capacity_that_carries_half_the_heat": 0.9}, "heat_carriers_along_the_best_direction": {"median_speed_km_per_s": 2.3, "median_lifetime_ps": 2.5, "percent_of_heat_capacity_that_carries_half_the_heat": 1.4}, "heat_carriers_along_the_worst_direction": {"median_speed_km_per_s": 1.7, "median_lifetime_ps": 3.1, "percent_of_heat_capacity_that_carries_half_the_heat": 0.75}, "frequency_below_which_heat_is_carried_cm-1": {"50%": 61, "90%": 231}, "percent_of_heat_by_frequency_cm-1": {"0 to 50": 42, "50 to 100": 27, "100 to 150": 9, "150 to 200": 8, "200 to 250": 6, "250 to 300": 3, "300 to 350": 1, "over 350": 4}, "percent_of_heat_by_branch": {"1": 17, "2": 27, "3": 17, "4": 5, "5": 6, "6": 2, "7 to 30": 26}, "modes_that_carry_the_most_heat": [{"branch": 2, "at": "q = (0, 1/3, 0)", "equivalent_wavevectors": 2, "frequency_cm-1": 21, "speed_km_per_s": 3.6, "lifetime_ps": 120, "percent_of_heat": 6.7}, {"branch": 2, "at": "q = (1/13, 0, 0)", "equivalent_wavevectors": 2, "frequency_cm-1": 23, "speed_km_per_s": 3.5, "lifetime_ps": 90, "percent_of_heat": 5.8}, {"branch": 3, "at": "q = (1/13, 1/3, 0)", "equivalent_wavevectors": 4, "frequency_cm-1": 54, "speed_km_per_s": 5.8, "lifetime_ps": 9.3, "percent_of_heat": 2.6}, {"branch": 1, "at": "q = (1/13, 0, 1/13)", "equivalent_wavevectors": 4, "frequency_cm-1": 27, "speed_km_per_s": 3.2, "lifetime_ps": 26, "percent_of_heat": 2.3}, {"branch": 3, "at": "q = (0, 1/3, 0)", "equivalent_wavevectors": 2, "frequency_cm-1": 36, "speed_km_per_s": 6.2, "lifetime_ps": 13, "percent_of_heat": 2.1}, {"branch": 3, "at": "q = (0, 0, 1/13)", "equivalent_wavevectors": 2, "frequency_cm-1": 31, "speed_km_per_s": 4.5, "lifetime_ps": 17, "percent_of_heat": 1.8}, {"branch": 3, "at": "q = (0, 1/3, 1/13)", "equivalent_wavevectors": 4, "frequency_cm-1": 42, "speed_km_per_s": 4.8, "lifetime_ps": 8.7, "percent_of_heat": 1.7}, {"branch": 3, "at": "q = (1/13, 1/3, 1/13)", "equivalent_wavevectors": 8, "frequency_cm-1": 57, "speed_km_per_s": 4.6, "lifetime_ps": 4.9, "percent_of_heat": 1.6}], "heat_capacity_weighted_anharmonic_linewidth_percent_of_frequency": 6.5, "cubic_forces_at_classical_thermal_displacements_percent_of_harmonic": 27, "four_phonon_percent_of_heat_carrying_phonons_scattering": 12, "tunnelling_percent_of_conductivity": 17}, "structure": {"cell": {"a": 3.975, "b": 19.5, "c": 3.856}, "sites": [["Ba", "4i", 0, 0.1032, 0], ["Cu", "2c", 0.5, 0, 0.5], ["Cu", "4j", 0, 0.3017, 0.5], ["O", "2d", 0, 0, 0.5], ["O", "4j", 0, 0.2054, 0.5], ["O", "4j", 0, 0.3999, 0.5]], "relaxed_in": "r²SCAN", "starting_structure": "a calculated one from the Alexandria database"}, "ground_state": {"method": "r²SCAN", "program": "dft", "energy_above_hull_meV_per_atom": 29, "magnetic_order": "antiferromagnetic"}, "notes_on_the_results": {"notes": ["The forces are those of the antiferromagnetic state that was calculated, at 0 K. Its spins then have less symmetry than the crystal, so the fit averages the force constants over their domains, and misses the harmonic forces by 2.2%. Heat that the spins carry is left out, and so is their scattering of phonons. That scattering would lower the lattice's part, above all where the spins are disordered. In our test at 300 K, MnF₂, MnO and MnTe, and NiO and Fe₂O₃ with a U, came out at 0.7 to 1.4 times their measured conductivities, but Cr₂O₃ at 3.4 times.", "The conductivity would be 13% higher without four-phonon scattering, and 1% lower in the relaxation-time approximation.", "Our own correction for the longest sound waves, which phono3py's mesh samples poorly, gives 11% of the conductivity.", "Tunnelling isn't calculated again for the mean values without four-phonon scattering, with one isotope of each element and in grains, but is held at 0.43 W/(m K).", "By the fitted force constants, the lowest optical mode at Γ is 55 cm⁻¹, moving the atoms mostly along c, with 69% of its kinetic energy on Ba, 16% on Cu (16% on Cu2) and 15% on O (12% on O3); and the lowest mode of the waves that double the cell, at the zone-boundary point q = (1, 0, 0) ≡ (0, 1, 0), is 26 cm⁻¹, moving the atoms mostly along c, with 58% of its kinetic energy on Ba, 26% on Cu (15% on Cu1 and 12% on Cu2) and 15% on O. Under 40 cm⁻¹ the fit can be off by tens of cm⁻¹, and can hide a weak instability.", "At 600 K its phonons are strongly damped. Heat then also shifts their frequencies, which is left out, and can change the value by a third or more.", "A separate calculation of its harmonic spectrum, by frozen waves, found no imaginary mode at its own wavevectors.", "The remaining notes are on the crystal's structure and ground state.", "Learned potentials relaxed some other structures of this formula and put them higher, and DFT didn't calculate them, so one may still be lower.", "Without a U, the gap in r²SCAN of a compound with moments on an open d shell can be several times too narrow."]}, "run_times": {"this_property": ["Drawing of randomly displaced supercells: 2 s on 4 vCPUs (Intel Xeon).", "r²SCAN single point, 68 runs (spin-polarised): from 21 s (60 atoms, 6 k-points) to 2.0 min (100 atoms, 12 k-points) on 16 vCPUs (AMD EPYC), summing to 62 min.", "PBEsol+U single point, 4 runs (20 atoms, spin-polarised): from 11 s (24 k-points, light settings) to 20 s (30 k-points) on 4 vCPUs (AMD EPYC), summing to 58 s.", "PBEsol+U single point, 2 runs (20 atoms, spin-polarised): 12 s (192 k-points) and 14 s (147 k-points) on 16 vCPUs (AMD EPYC).", "PBEsol+U search for the lowest filling of the orbitals, 2 runs (20 atoms, 12 k-points, spin-polarised, light settings): 9 to 18 s each on 4 vCPUs (AMD EPYC).", "PBEsol+U relaxation (20 atoms, 72 k-points, spin-polarised, 5 steps): 17 s on 16 vCPUs (AMD EPYC).", "PBEsol+U single point with band energies, 3 runs (20 atoms, 147 k-points, spin-polarised): from 14 s (bands at 15 k-points) to 36 s (bands at 119 k-points) on 16 vCPUs (AMD EPYC), summing to 67 s.", "PBEsol+U DFPT permittivity and Born charges with their ground state (20 atoms, 96 k-points, 576-point k-mesh for the field's response in a reduced basis, spin-polarised): 5.4 min on 32 vCPUs (AMD EPYC).", "phono3py and FourPhonon, phonon Boltzmann transport with three-phonon scattering and randomly sampled four-phonon processes, after a fit of force constants to given forces (10 atoms, 1,014 three-phonon q-points): 5.8 min on 16 vCPUs (AMD EPYC).", "Together these used 22 vCPU-hours."]}}